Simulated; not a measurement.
{"formula": "Ba6In5", "space_group": "Immm", "property": "plasma frequency and Fermi velocity", "method": {"name": "r²SCAN", "program": "The DFT code and BoltzTraP2 26.3.1", "known_error": "In our tests on 28 metals, its plasma frequencies missed the measured ones by 13% in the median and were mostly too high, most of all in the magnets Fe and FeSn, at 1.7 and 2.6 times the measured."}, "notes": ["BoltzTraP2 interpolated the bands from 1455 irreducible k-points. The sums over the Fermi surface are at 300 K, without spin–orbit coupling. The plasma frequency is Drude's, unscreened. All electrons are taken to have one mean free path λ, which isn't calculated. Correlations that make electrons heavier are left out.", "These are the figures of the magnetic order that is given, and can change much with that order."], "caution": "The crystal's structure or ground state is in some doubt; see the notes after the results.", "values": {"plasma_frequency_eV": 1.58, "rms_fermi_velocity_1e5_m_per_s": 3.23, "resistivity_times_mean_free_path_1e-16_ohm_m2": 72.3, "lowest_plasma_frequency_eV": 1.29, "highest_plasma_frequency_eV": 1.85, "resistivity_times_mean_free_path_along_best_axis_1e-16_ohm_m2": 54.9, "resistivity_times_mean_free_path_along_worst_axis_1e-16_ohm_m2": 104, "spin_polarisation_of_current_percent": -71}, "structure": {"cell": {"a": 5.986, "b": 8.597, "c": 17.995}, "sites": [["Ba", "4g", 0, 0.246, 0], ["Ba", "8l", 0, 0.2488, 0.3372], ["In", "2b", 0, 0.5, 0.5], ["In", "4i", 0, 0, 0.1729], ["In", "4j", 0.5, 0, 0.3256]], "relaxed_in": "r²SCAN", "starting_structure": "a calculated one from the Alexandria database"}, "ground_state": {"method": "r²SCAN", "program": "dft", "energy_above_hull_meV_per_atom": 51, "magnetic_order": "ferrimagnetic"}, "notes_on_the_results": {"notes": ["The plasma frequency is 1.85 eV along a, 1.54 along b and 1.29 along c, with a root mean square of 1.58.", "The resistivity times λ is 54.9 × 10⁻¹⁶ Ω m² along a, 72.9 along b and 104 along c, with a harmonic mean of 72.3.", "The mean plasma frequency is 0.60 eV for the majority spin and 1.46 eV for the minority spin, which add in squares. In these sums the two spins have 0.03 and 0.35 states per eV and atom, with root-mean-square velocities of 4.35 and 3.11 × 10⁵ m/s. With one relaxation time, the current's spin polarisation is 71%, in favour of the minority spin.", "The remaining notes are on the crystal's structure and ground state.", "DFT often gives a metal weak moments that the real one lacks, so this one's may not be real."]}, "run_times": {"this_property": ["r²SCAN single point with band energies, 10 runs (11 atoms, 192 k-points, spin-polarised): from 30 s (bands at 34 k-points) to 1.7 min (bands at 727 k-points) on 16 vCPUs (AMD EPYC), summing to 12 min.", "BoltzTraP2, band interpolation and Boltzmann transport, 5 runs (11 atoms, 13 bands): from 2 s (34 irreducible k-points) to 11 s (1,455 irreducible k-points) on 4 vCPUs (Intel Xeon), summing to 21 s.", "Together these used 3.2 vCPU-hours."]}}